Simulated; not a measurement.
{"formula": "Na2Sc2TiSe6", "space_group": "C2/m", "property": "effective masses", "method": {"name": "r²SCAN without spin–orbit coupling or phonons, as the bare bands' conductivity masses, averaged over each edge's carriers at 300 K", "program": "The DFT code and BoltzTraP2 26.3.1", "known_error": "In our tests against HSE06 with spin–orbit coupling, r²SCAN's mean masses were 8% off for the electrons of 12 semiconductors and 13% off for the holes of nine, which were mostly too light."}, "notes": ["A carrier's mass is the harmonic mean over directions.", "The distance to the next band is the least at one k-point, among the states within 0.1 eV of the edge.", "Coordinates of k are in the reciprocal axes of the conventional cell."], "caution": "Some of these results are doubtful; see the notes after them.", "values": {"electron_mass_mₑ": 1.4, "electron_masses_by_direction_mₑ": {"along a": 1.0, "along b": 1.2, "normal to the ab plane": 3.5}, "electron_density_of_states_mass_mₑ": 3.3, "effective_density_of_conduction_states_at_300_K_per_cm3": 1.5e+20, "conduction_bottom_at": "zone-boundary point k = (0.5, 0.5, −0.5)", "distance_to_the_next_conduction_band_eV": 0.05, "hole_mass_mₑ": 0.46, "hole_masses_by_direction_mₑ": {"along b": 0.28, "along a": 0.35, "normal to the ab plane": 9.8}, "hole_density_of_states_mass_mₑ": 1.1, "effective_density_of_valence_states_at_300_K_per_cm3": 2.8e+19, "valence_top_at": "Γ", "distance_to_the_next_valence_band_eV": 0.0}, "structure": {"cell": {"a": 6.63, "b": 11.413, "c": 7.344, "beta": 107.79}, "sites": [["Na", "4g", 0, 0.1697, 0], ["Sc", "4h", 0, 0.3326, 0.5], ["Ti", "2c", 0, 0, 0.5], ["Se", "4i", 0.2477, 0, 0.287], ["Se", "8j", 0.2339, 0.1596, 0.7148]], "relaxed_in": "r²SCAN", "starting_structure": "a calculated one from the Alexandria database"}, "ground_state": {"method": "r²SCAN", "program": "dft", "energy_above_hull_meV_per_atom": 26, "magnetic_order": "none"}, "notes_on_the_results": {"notes": ["HSE06 puts the conduction bottom at zone-boundary point k = (0, 1, 0), so the electrons' masses may differ from these.", "The remaining notes are on the crystal's structure and ground state.", "At its size, the gap in r²SCAN is typically 20 to 40% too narrow, by our tests, and can be under half the real one."]}, "run_times": {"this_property": ["r²SCAN single point with band energies, 6 runs (11 atoms, 100 k-points): from 12 s (bands at 151 k-points) to 22 s (bands at 257 k-points) on 16 vCPUs, summing to 1.8 min.", "BoltzTraP2, band interpolation and Boltzmann transport (11 atoms, 5 bands, 730 irreducible k-points): 34 s on 4 vCPUs (AMD EPYC).", "Together these used 31 vCPU-minutes."]}}